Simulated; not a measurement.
{"formula": "LiAg2Cl4", "space_group": "Imma", "property": "Bader charges", "method": {"name": "r²SCAN, with Bader's analysis of the density", "program": "our DFT code", "known_error": "In our tests on over 100 crystals, our DFT code's and VASP's mean charges of an element differed by 0.01 e in the median, and by about 0.3 e at most, in perchlorates, where our DFT code's match a calculation with all the electrons."}, "notes": ["Sites are numbered by element in the order of the structure's list, and are given only where an element's atoms differ by 0.05 e or more.", "A Bader charge is not an oxidation state: in a salt it's usually smaller, and in an alloy it also counts how the atoms share the space.", "Our own script averages the atoms' charges, and gives any maximum of the density on a bond between two like atoms of a non-metal or metalloid to those atoms.", "The remaining notes are on the crystal's structure and ground state.", "r²SCAN can choose the wrong magnetic order, or give one to a crystal that really has none."], "caution": "The crystal's structure or ground state is in some doubt; see the notes after the results.", "values": {"mean_charges_e": {"Li": 0.92, "Ag": 0.74, "Cl": -0.6}, "charges_of_unlike_sites_e": {"Ag1": 0.82, "Ag2": 0.67}, "mean_basin_volumes_Å3": {"Li": 3.8, "Ag": 19.7, "Cl": 28.5}}, "structure": {"cell": {"a": 7.9, "b": 8.124, "c": 9.798}, "sites": [["Li", "4c", 0.25, 0.25, 0.25], ["Ag", "4a", 0, 0, 0], ["Ag", "4e", 0, 0.25, 0.6454], ["Cl", "8h", 0, 0.0347, 0.2495], ["Cl", "8i", 0.228, 0.25, -0.0037]], "relaxed_in": "r²SCAN", "starting_structure": "a calculated one from the Alexandria database"}, "ground_state": {"method": "r²SCAN", "program": "our DFT code", "energy_above_hull_meV_per_atom": 31, "magnetic_order": "antiferromagnetic"}, "notes_on_the_results": {"notes": ["The remaining notes are on the crystal's structure and ground state.", "Without a U, the gap in r²SCAN of a compound with moments on an open d shell can be several times too narrow."]}, "run_times": {"this_property": ["Our DFT code, r²SCAN single point with Bader charges (28 atoms, 144 k-points, spin-polarised): 71 s on 16 vCPUs (Intel Xeon)."]}}